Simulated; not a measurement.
{"property": "migration barrier of a dopant or an impurity", "host": "LiTaO3", "host_structure": "rhombohedral", "guest": "Ca", "defect": "interstitial Ca", "charge": 2, "unpaired_electrons": 0, "choice_of_charge": "Only this charge was tried. It needn't be the stable one at a given Fermi level.", "definition": "The highest point of the lowest path that was found on which the guest can travel without end in at least one direction, counted from the defect's lowest form (a form is a relaxed local minimum), at a fixed charge and spin. As for diffusion in equilibrium, the path needn't pass through that form, though a guest that starts there has to get out of it first. The guest may take a host atom's site while that atom stays beside it (within 3.3 Å for the lowest form, unless the path has a lower one, and about 4.7 Å on the way, or 0.3 Å more in the larger cell). It leaves out the energy to form the defect, and any trapping at others.", "method": "Plane-wave PAW DFT in our DFT code, on the host's r²SCAN lattice, with the supercell fixed and all atoms free. Forms were relaxed from many starts and joined by climbing-image elastic bands, in r²SCAN at 420 eV, in 80 sites with one mean-value k-point. The search then went on from its low forms and hops in 250 sites with the Γ point. In all it took 163 relaxations and 123 bands in r²SCAN. r²SCAN's barrier is from single points on the deciding structures, at 520 eV with one mean-value k-point. HSE06's adds to each of those the change from r²SCAN to HSE06 in the 80-site cell, where both relaxed the forms and the bands. HSE06 had no search of its own. The barrier has no spin polarisation. Single points at 420 eV, with the searches' k-points, then tested the lowest form and the highest saddle against r²SCAN's triplet and, if that lay under 2.5 eV above, against a start with opposite spins. Warnings about magnetism can come from those. A charged cell has a uniform background, and no correction, which would nearly cancel in a barrier. There is no zero-point, thermal, spin–orbit or added dispersion term.", "known_errors": "Against measured barriers of interstitials, r²SCAN missed 13 in covalent semiconductors, mostly silicon, by 0.11 eV on average (at worst 0.75 too low); 5 of H, Li and He in TiO₂, SnO₂ and In₂O₃ by 0.42 eV on average (at worst 1.15 too low); and 10 loosely measured ones, most in nitrides, by 0.43 eV on average (at worst 1.15 too low). HSE06 did about as well. None was of a halogen or in HfO₂, ZrO₂ or Al₂O₃, and a measured barrier can include trapping or be along a harder direction. The search can miss a lower form or path. A second one, with other random starts and twice the effort, moved 3 of 97 barriers by over 0.1 eV. VASP, on the same structures, came within 0.02 eV of 18 r²SCAN barriers of closed-shell defects in hosts with a gap, on average, and 0.11 at worst.", "doubts": ["Some of these results are doubtful; see the notes after them."], "migration_barrier_eV": {"r2SCAN": 4.59, "HSE06": 4.6}, "r2SCAN_barrier_is_for_travel": "in all three dimensions", "directions": {"about": "These are r²SCAN's as relaxed, and those by extent count from form A. Directions and planes are in the conventional cell, and stand for their equivalents, which together may span more dimensions than one path does. All but the lowest had a lighter search, and so are upper bounds.", "r2SCAN_barriers_by_extent_of_travel_eV": {"in all three dimensions": 4.6}}, "path": {"about": "Structures and energies here are r²SCAN's as relaxed, before the final single points, and energies count from form A. A letter stands for all of a form's copies by symmetry, and a hop may be taken either way. Up to five of the lowest forms are listed, with those on the path. Other atoms than those named may lie well off their sites.", "forms": {"A": {"r2SCAN_energy_eV": 0.0, "is": "Ca 0.3 Å from a site of Li, with a displaced Li atom 3.2 Å from it. Nearest to the guest are 3 O at 2.18 to 2.19 Å and 3 O at 2.45 to 2.49 Å."}, "B": {"r2SCAN_energy_eV": 1.47, "is": "Ca on a site of Li, with a displaced Li atom 3.2 Å from it. Nearest to the guest are 3 O at 2.18 to 2.19 Å and 3 O at 2.39 to 2.51 Å."}, "C": {"r2SCAN_energy_eV": 1.47, "is": "Ca 0.3 Å from a site of Li, with a displaced Li atom 3.2 Å from it. Nearest to the guest are 3 O at 2.17 to 2.19 Å and 3 O at 2.46 to 2.48 Å."}, "D": {"r2SCAN_energy_eV": 1.47, "is": "Ca 0.3 Å from a site of Li, with a displaced Li atom 3.2 Å from it. Nearest to the guest are 3 O at 2.18 Å and 3 O at 2.44 to 2.49 Å."}, "E": {"r2SCAN_energy_eV": 1.48, "is": "Ca 0.3 Å from a site of Li, with a displaced Li atom 3.2 Å from it. Nearest to the guest are 3 O at 2.17 to 2.18 Å and 3 O at 2.45 to 2.49 Å."}}, "hops": [{"hop": 1, "between": ["A", "D"], "largest_moves": "Ca by 3.8 Å and Li by 3.1 Å", "r2SCAN_energies_along_it_eV": [0.0, 0.55, 2.84, 4.6, 3.95, 3.57, 3.59, 3.45, 2.67, 1.91, 1.47], "is_the_highest": true}, {"hop": 2, "between": ["A", "D"], "largest_moves": "Li by 3.1 Å", "r2SCAN_energies_along_it_eV": [0.0, 0.22, 0.82, 1.53, 1.74, 1.6, 1.47]}], "a_sequence_of_hops_that_repeats": [1, 2], "at_the_highest_saddle": "Nearest to the guest are 5 O at 2.05 to 2.37 Å."}, "r2SCAN_as_relaxed_by_sites_in_the_supercell_eV": {"80": 4.69, "250": 4.59, "80, for the larger cell's form and saddle": 4.69}, "structures": {"about": "The cells are the host's r²SCAN ones. The atoms are those within 4.5 Å of the guest, in Å from it, as r²SCAN relaxed them. The saddle needn't lie beside the lowest form.", "space_group": "R3c (161)", "conventional_cell_ang": [[5.137, 0.0, 0.0], [-2.568, 4.449, 0.0], [0.0, 0.0, 13.802]], "supercell_ang": [[0.0, 0.0, -13.802], [0.0, 14.829, 4.601], [12.842, 7.414, -4.601]], "lowest_form": ["Ca 0.00 0.00 0.00", "O -2.15 -0.08 0.38", "O 1.09 1.86 0.35", "O 1.13 -1.83 0.38", "O -0.92 -1.24 -1.90", "O -0.59 1.44 -1.91", "O 1.61 -0.13 -1.89", "O -0.96 1.27 2.54", "O -0.62 -1.51 2.55", "O 1.63 0.17 2.59", "O -1.53 2.73 0.32", "Li 2.60 1.49 -1.01", "O 3.16 0.02 0.31", "O -1.60 -2.75 0.31", "Ta 0.03 3.04 -1.02", "Ta -2.64 -1.52 -1.03", "Ta 2.64 -1.55 -1.01", "Ta 0.01 0.00 -3.30", "Ta -2.64 1.53 1.34", "Ta -0.01 -3.08 1.33", "Ta 2.67 1.50 1.51", "Li 0.03 2.97 1.97", "Li -2.59 -1.46 1.97", "Li 2.56 -1.56 1.98", "Ta -0.02 -0.02 3.61", "Li -2.54 1.48 -2.60", "Li 0.00 -2.96 -2.61", "O 1.71 3.08 -1.98", "O -3.57 -0.17 -1.99", "O 1.94 -3.01 -1.99", "Li 2.59 1.49 -3.07", "O -3.49 0.23 2.68", "O 1.94 2.91 2.71", "O 1.56 -3.17 2.67", "O 0.65 4.44 0.31"], "highest_saddle": ["Ca 0.00 0.00 0.00", "O 1.17 1.02 -1.34", "O -0.74 -0.97 1.67", "O -0.05 1.86 1.27", "O 0.50 -2.00 -0.94", "O -1.99 -0.92 -0.91", "Li -1.31 0.90 -2.04", "Ta -1.24 -2.48 0.06", "Ta -1.18 0.74 2.51", "O 2.43 1.01 1.24", "Ta 1.66 2.41 -0.07", "Ta 1.58 -0.78 -2.44", "O -2.72 0.96 1.37", "O -1.94 2.38 -0.97", "O -0.14 -0.52 -3.27", "O 3.08 -0.93 -1.09", "Li -3.62 -0.73 0.68", "O 0.49 0.60 3.68", "O 2.49 -2.53 1.29", "O 0.51 3.63 -0.96", "O -0.10 -3.58 1.24", "Li -1.04 3.62 0.69", "Li 1.46 -3.57 -0.06", "O -2.76 -2.49 1.26", "Li 1.46 2.21 2.92", "O -0.48 2.18 -3.30", "Li -1.13 -2.16 3.16", "Ta -3.62 2.21 -0.02", "O -2.64 0.53 -3.31", "O 3.32 2.52 -0.94", "O 2.53 0.50 -3.43", "O -2.02 -0.49 3.83", "Ta -3.63 -0.79 -2.32", "O -1.81 -3.85 -1.02", "O -4.23 0.66 -0.97", "O 0.83 -2.29 3.66", "Li 4.09 0.75 -1.67"]}, "notes_on_the_results": {"doubts": ["In r²SCAN the search met a form with two or more host atoms on other elements' sites, 3.2 eV under the path's top. It doesn't follow such forms, and a path through them could be lower."]}, "warnings_in_any_run_including_those_set_aside": {"cutoff_below_recommended": "The cutoff of 420 eV is below the recommended 500 eV.", "changed_orbitals": "An atom's p, d or f electrons moved to other orbitals or atoms between two SCF runs.", "neb_end_point": "The last end point is at least 2.753 eV higher than another geometry on the same side of the energy maximum, so the barrier from this end point is underestimated.", "neb_electronic_states": "The barrier may be based on energies from two different electronic states.", "lost_moment": "An atom or the cell lost its initial magnetic moment."}, "run_times": ["a first look at one charge, with several r²SCAN relaxations side by side, in our DFT code (81 atoms): 203 s on 16 vCPUs (AMD EPYC).", "a stretch of the search, which is many r²SCAN relaxations and elastic bands, in our DFT code, 4 runs (81 to 251 atoms): 1,324 to 6,849 s each on 16 vCPUs (AMD EPYC).", "r²SCAN single point, in our DFT code, 2 runs (81 atoms): 13 to 18 s each on 16 vCPUs (AMD EPYC).", "r²SCAN single point, at the higher cutoff and on the finer mesh, in our DFT code, 3 runs (251 atoms): 53 to 63 s each on 16 vCPUs (AMD EPYC).", "relaxations in r²SCAN and then in HSE06, in our DFT code (81 atoms): 60 s on 16 vCPUs (AMD EPYC).", "elastic bands in r²SCAN and then in HSE06, with their ends' relaxations, in our DFT code, 2 runs (81 atoms): 341 to 359 s each on 16 vCPUs (AMD EPYC).", "HSE06 single point, in our DFT code (81 atoms): 36 s on 16 vCPUs (AMD EPYC).", "r²SCAN single points that test a closed shell against spin-polarised states, in our DFT code, 3 runs (81 to 251 atoms): 29 to 143 s each on 16 vCPUs (AMD EPYC)."]}